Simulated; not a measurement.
{"formula": "SrMoF6", "space_group": "R-3", "property": "relaxed structure and formation energy", "method": {"name": "r²SCAN+U (U = 2.7 eV on Mo)", "program": "dft", "known_error": "On oxides and halides with a U in our tests, it missed measured formation enthalpies by 0.03 eV per atom and volumes by 1% on average. Its competing phases and elements may have used any of our builds. Put on one zero, their energies agreed within 0.13 meV per atom in nine of ten, but about one magnetic run in fifty ended in another state."}, "notes": ["A learned potential took the relaxation's first steps, and DFT finished it. No distortion of lower symmetry was looked for, except any that an order of spins or orbitals brings, so the crystal may be unstable against one.", "The energies of the metals with a U, and of O₂, F₂ and Cl₂, each have a shift that is fitted to measured formation enthalpies.", "In our tests on fluorides of Cr and Co, the method favoured the metal's higher valence by about 0.2 eV per metal atom, which bears on the energy above the hull.", "The formation energy is relative to fcc Sr (ferromagnetic in r²SCAN, unlike the real metal; the moments lower that metal by about 8 meV per Sr atom), Mo's fitted energy and F₂'s fitted energy.", "The gap in r²SCAN+U may be too narrow, but a U on Mo or W can also open a gap in a crystal that is really a metal.", "r²SCAN+U can choose the wrong magnetic order, or give one to a crystal that really has none."], "caution": "Some of these results are doubtful; see the notes after them.", "structure": {"cell": {"a": 5.499, "c": 15.843}, "sites": [["Sr", "3a", 0, 0, 0], ["Mo", "3b", 0, 0, 0.5], ["F", "18f", 0.043, 0.3871, 0.2415]], "relaxed_in": "r²SCAN+U (U = 2.7 eV on Mo)", "before_relaxation": {"source": "a guess, made by putting other elements into another crystal's structure, and relaxing or resizing it with learned potentials", "space_group": "R-3", "cell": {"a": 5.845, "c": 15.498}, "sites": [["Sr", "3a", 0, 0, 0], ["Mo", "3b", 0, 0, 0.5], ["F", "18f", 0.0382, 0.4257, 0.2407]]}}, "values": {"formation_energy_eV_per_atom": -3.308, "energy_above_hull_meV_per_atom": 14, "band_gap_eV": 1.92, "gap_is_direct": false, "least_direct_gap_eV": 2.02, "density_g_per_cm3": 3.57, "volume_Å3_per_atom": 17.29, "magnetic_order": "ferromagnetic", "kind_of_order_is_decided_in_this_method": false, "net_moment_μB_per_formula_unit": 2.0, "dimensions_of_bonding": 3, "is_polar": false, "nearest_neighbours_Å": {"Mo–F": 1.97, "Sr–F": 2.42}, "neighbours": {"Sr": "6 F at 2.42 Å [SrF₆ octahedron]", "Mo": "6 F at 1.97 Å [MoF₆ octahedron]", "F": "1 Mo at 1.97 Å and 1 Sr at 2.42 Å"}, "lowest_mixture_of_other_formulas": [{"formula": "SrMoF7", "space_group": "P2_1", "share_of_atoms": 0.562, "formation_energy_eV_per_atom": -3.216, "structure_is_by_analogy": true}, {"formula": "MoF3", "space_group": "R-3c", "share_of_atoms": 0.25, "formation_energy_eV_per_atom": -2.795, "structure_is_from": "the Materials Project"}, {"formula": "SrF2", "space_group": "Fm-3m", "share_of_atoms": 0.188, "formation_energy_eV_per_atom": -4.254, "structure_is_from": "the Materials Project"}], "energy_above_that_mixture_meV_per_atom": -3}, "notes_on_the_results": {"notes": ["The hull is built from a list of measured and predicted phases of these elements, in the same method. Most of those were relaxed by a learned potential and then loosely by DFT, which in a few left the potential's cell as it was. Where a further search of such a phase's structure and magnetic order ended lower and lowers the hull, that result counts.", "The lowest orders that were compared lie within 1 meV per magnetic atom of each other, so in this method the crystal would order only below about 10 K, if at all, unless other pairs of spins couple more strongly.", "Through its 6 F, Sr shares corners with 6 Mo. Through its 6 F, Mo shares corners with 6 Sr.", "The crystal lies 14 meV per atom above another structure of this formula, one built by analogy with a form of SrCrF₆, in space group P-1. That structure has a formation energy of −3.323 eV per atom and 13.1 Å³ per atom, and is listed with 8 atoms in its primitive cell. On its own mesh of k-points, that structure's gap is 2.1 eV in r²SCAN+U (a full calculation may find another magnetic order, and a gap that differs by about 1 eV).", "The magnetic order is undecided, since the lowest states are too close to rank with confidence.", "The gap depends on the order: in r²SCAN+U and on the same k-points, another state, with opposed spins and no net moment, has a gap that is 0.08 eV wider.", "Occupations of the d shells' natural orbitals, out of 1 for each spin, with U = 2.7 eV on Mo: Mo, majority 0.97 × 2, 0.29 × 2, 0.22 and minority 0.27 × 2, 0.18, 0.14 × 2.", "The electrons with a U may settle in several states, and this is the lowest that a search found in this cell.", "The band gap is indirect, from the zone-boundary point k = (0, 0, 1.5) to Γ. Both edges of the gap belong to the majority spin. The least direct gap within one spin lies at a point near k = (0.14, 0.06, 1). Here k is in the reciprocal axes of the conventional cell."]}, "run_times": {"relaxation_and_ground_state": ["The learned potential PET-MAD, first guess at the structure, which DFT may not use (8 atoms): 19 s on 4 vCPUs (AMD EPYC).", "r²SCAN+U single point, 9 runs (spin-polarised): from 6 s (8 atoms, 50 k-points, light settings) to 15 s (8 atoms, 320 k-points) on 4 vCPUs (AMD EPYC), summing to 91 s.", "r²SCAN+U single point, 2 runs (spin-polarised): 8 s (8 atoms, 400 k-points) and 26 s (16 atoms, 200 k-points) on 16 vCPUs (AMD EPYC).", "r²SCAN+U search for the lowest filling of the orbitals, 2 runs (8 atoms, spin-polarised, light settings): 5 s (25 k-points) and 22 s (16 k-points) on 4 vCPUs (AMD EPYC).", "r²SCAN+U relaxation, 2 runs (8 atoms, spin-polarised): 11 s (81 k-points, 2 steps) and 23 s (4×4×4 k-mesh, 10 steps) on 4 vCPUs (AMD EPYC).", "r²SCAN+U single point (8 atoms, 50 k-points, light settings): 4 s on 4 vCPUs (AMD EPYC).", "r²SCAN+U single point with band energies, 2 runs (8 atoms, 400 k-points, spin-polarised): 10 s (bands at 88 k-points) and 11 s (bands at 45 k-points) on 16 vCPUs (AMD EPYC).", "Together these used 26 vCPU-minutes."]}}